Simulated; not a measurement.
{"formula": "Zr5TiZn3", "space_group": "P6_3/mcm", "property": "a calculation that gave no result", "of": {"calculation": "magnetocrystalline anisotropy", "settings": {"functional": "r2SCAN", "self-consistent": false}}, "method": {"name": "magnetocrystalline anisotropy, for the crystal as relaxed in r²SCAN", "program": "dft"}, "notes": ["The remaining notes are on the crystal's structure and ground state.", "r²SCAN can give a metal moments that are too large, or that the real one lacks, and can choose the wrong order."], "structure": {"cell": {"a": 8.292, "c": 5.916}, "sites": [["Zr", "4d", "1/3", "2/3", 0], ["Zr", "6g", 0.3198, 0, 0.25], ["Ti", "2b", 0, 0, 0], ["Zn", "6g", 0.6605, 0, 0.25]], "relaxed_in": "r²SCAN", "starting_structure": "a calculated one from the Alexandria database"}, "ground_state": {"method": "r²SCAN", "program": "dft", "energy_above_hull_meV_per_atom": 41, "magnetic_order": "antiferromagnetic"}, "notes_on_the_results": {"notes": ["The anisotropy is not settled, since the spins' response to spin–orbit coupling could not be solved."]}, "run_times": {"this_calculation": ["r²SCAN single point with force-theorem magnetic anisotropy, stopped by an error (18 atoms, 175 k-points, spin-polarised): 3.7 min on 16 vCPUs (Intel Xeon)."]}}